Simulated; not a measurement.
{"formula": "K2Sc2US6", "space_group": "C2/m", "property": "orbital make-up of the electronic states", "method": {"name": "r²SCAN+rVV10, with Löwdin's projections of the states", "program": "our DFT code", "known_error": "In our tests on 61 crystals, our DFT code and VASP agreed within 0.05 eV on a centre and 1 point on a share nine times in ten, but another choice of orbitals often changes a share by 10 to 60% of itself, and typically moves a centre by 0.1 eV, or by 0.3 for an early metal's d and 0.7 for a metal's p."}, "notes": ["Our DFT code projects the states on free atoms' orbitals, made orthogonal by Löwdin's method, and our own script averages over energy, so counts and shares are approximate.", "A shell's centre is the mean energy of the middle 80% of its filled states, over all its element's atoms, and its marks are the means around their 10% and 90% points. Its count includes its share of the bonds, so a formally empty shell has one too.", "Energies are from the valence-band top, and states are counted down to −12 eV, or −17 for K 3p, Sc 3d, U 6d and S 3p. A shell may have gaps between its marks, so its centre is a mean and needn't be a level. Weight in a distant band can pull a mark far out, and the centre too.", "In reality the 5f states of U are much changed by spin–orbit coupling and by correlation, which are left out, so their figures are only a rough guide.", "The shares of the highest filled and the lowest empty state are means over any states that are degenerate with them. Those within 0.3 eV can differ, since a flatter band nearby can outweigh that state.", "The rest of the states lies in shells that aren't named, such as most elements' outer s, or in no orbital, as between the atoms. Most metals' empty p shells aren't projected on, so their neighbours' counts and shares take in part of that weight.", "The d shells of Sc and U are wide enough to take in part of the neighbours' states, so their weight in the filled states can be too high.", "The remaining notes are on the crystal's structure and ground state.", "A partly filled 5f shell has several states in r²SCAN, and a calculation can end in one that is up to 0.1 eV per atom above the lowest, with another gap and another ranking of the magnetic orders.", "The ground state's moments on uranium are the spins alone, without the orbital moments that spin–orbit coupling brings. The real moments on uranium, and their order, may be quite different, or they may vanish.", "r²SCAN puts the filled 5f levels of uranium too high and the empty ones too low, so the real gap may be much wider than r²SCAN's.", "With spin–orbit coupling a gap in r²SCAN+rVV10 is usually too narrow, so it needn't be nearer the real one than the gap without.", "r²SCAN+rVV10 can choose the wrong magnetic order, or give one to a crystal that really has none."], "caution": "The crystal's structure or ground state is in some doubt; see the notes after the results.", "structure": {"cell": {"a": 6.629, "b": 11.608, "c": 7.706, "beta": 106.73}, "sites": [["K", "4g", 0, 0.1654, 0], ["Sc", "4h", 0, 0.3327, 0.5], ["U", "2c", 0, 0, 0.5], ["S", "4i", 0.2799, 0, 0.3067], ["S", "8j", 0.235, 0.1728, 0.6929]], "relaxed_in": "r²SCAN+rVV10", "starting_structure": "a calculated one from the Alexandria database"}, "values": {"filled_shells": {"K 3p": {"electrons_per_atom": 6.0, "centre_eV": -14.09, "lower_mark_eV": -14.2, "upper_mark_eV": -13.7}, "Sc 3d": {"electrons_per_atom": 1.6, "centre_eV": null, "lower_mark_eV": null, "upper_mark_eV": -2.2}, "U 6d": {"electrons_per_atom": 2.4, "centre_eV": null, "lower_mark_eV": null, "upper_mark_eV": -2.6}, "U 5f": {"electrons_per_atom": 2.9, "centre_eV": -0.74, "lower_mark_eV": -2.6, "upper_mark_eV": 0.0}, "S 3p": {"electrons_per_atom": 4.8, "centre_eV": -2.86, "lower_mark_eV": -4.1, "upper_mark_eV": -1.8}}, "shares_within_0.3_eV_of_the_valence_band_top_percent": {"U 5f": 88, "S 3p": 8, "Sc 3d": 3, "the rest": 1}, "shares_within_0.3_eV_of_the_conduction_band_bottom_percent": {"U 5f": 70, "Sc 3d": 18, "S 3p": 8, "U 6d": 1, "the rest": 4}, "shares_of_the_highest_filled_state_percent": {"U 5f": 84, "S 3p": 14, "Sc 3d": 2, "the rest": 1}, "shares_of_the_lowest_empty_state_percent": {"U 5f": 67, "Sc 3d": 19, "S 3p": 9, "U 6d": 1, "the rest": 4}}, "ground_state": {"method": "r²SCAN+rVV10", "program": "our DFT code", "energy_above_hull_meV_per_atom": 9, "magnetic_order": "antiferromagnetic"}, "notes_on_the_results": {"notes": ["Part of Sc 3d lies far down, among the s bands, which pull its lower mark down to −9.4 eV, and can pull its centre too, which comes out at −3.35 eV, so neither is given as a value.", "Part of U 6d lies far down, among the s bands, which pull its lower mark down to −12.7 eV, and can pull its centre too, which comes out at −5.15 eV, so neither is given as a value.", "The highest energy at which K 3p holds most of the states is −13.94 eV, and the next band begins 0.45 eV above that.", "The remaining notes are on the crystal's structure and ground state.", "In its magnetic order, a distortion strains the crystal by up to 0.3% and shifts atoms by up to 0.01 Å, which is averaged out in the structure that is given."]}, "run_times": {"this_property": ["Our DFT code, r²SCAN+rVV10 single point with density of states (22 atoms, 60 k-points, 360-point k-mesh for the density of states, spin-polarised): 2.1 min on 16 vCPUs (AMD EPYC)."]}}